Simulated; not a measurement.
{"formula": "Ca3Ag4In4", "space_group": "Immm", "property": "relaxed structure and formation energy", "method": {"name": "r²SCAN", "program": "dft", "known_error": "On alloys and other crystals with few anions or none in our tests, it missed measured formation enthalpies by 0.05 eV per atom and volumes by 1.5% on average. Its competing phases and elements may have used any of our builds. Put on one zero, their energies agreed within 0.13 meV per atom in nine of ten, but about one magnetic run in fifty ended in another state."}, "notes": ["A learned potential took the relaxation's first steps, and DFT finished it. No distortion of lower symmetry was looked for, except any that an order of spins or orbitals brings, so the crystal may be unstable against one.", "The hull is built from a list of measured and predicted phases of these elements, in the same method. Most of those were relaxed by a learned potential and then loosely by DFT, which in a few left the potential's cell as it was.", "In our tests the cohesive energies of 22 transition metals missed by 0.4 eV per atom on average, and a compound carries its elements' errors in proportion.", "The states at the Fermi level are averaged over about 0.1 eV.", "A label such as Ca1 counts that element's sites, in the structure's order.", "The formation energy is relative to fcc Ca, fcc Ag and tetragonal In.", "Our list of phases has no other structure of this formula, so none was compared."], "structure": {"cell": {"a": 4.546, "b": 7.727, "c": 15.301}, "sites": [["Ca", "2a", 0, 0, 0], ["Ca", "4j", 0.5, 0, 0.3743], ["Ag", "4h", 0, 0.1825, 0.5], ["Ag", "4i", 0, 0, 0.2178], ["In", "8l", 0, 0.3026, 0.3294]], "relaxed_in": "r²SCAN", "before_relaxation": {"source": "a calculated one from the Alexandria database", "space_group": "Immm", "cell": {"a": 4.595, "b": 7.724, "c": 15.533}, "sites": [["Ca", "2a", 0, 0, 0], ["Ca", "4j", 0.5, 0, 0.3745], ["Ag", "4h", 0, 0.1851, 0.5], ["Ag", "4i", 0, 0, 0.2175], ["In", "8l", 0, 0.3014, 0.3295]]}}, "values": {"formation_energy_eV_per_atom": -0.372, "energy_above_hull_meV_per_atom": 41, "cohesive_energy_eV_per_atom": 2.86, "band_gap_eV": 0.0, "states_at_fermi_level_per_eV_per_atom": 0.44, "unenhanced_sommerfeld_coefficient_mJ_per_K2_per_mol_of_atoms": 1.04, "density_g_per_cm3": 6.25, "volume_Å3_per_atom": 24.43, "magnetic_order": "none", "dimensions_of_bonding": 3, "is_polar": false, "nearest_neighbours_Å": {"Ag–In": 2.77, "Ca–Ag": 3.29}, "neighbours": {"Ca1": "6 Ag (2 at 3.33 and 4 at 3.34 Å) and 8 In at 3.78 Å", "Ca2": "6 Ag (4 at 3.29 and 2 at 3.30 Å), 6 In (4 at 3.33 and 2 at 3.47 Å) and 1 Ca at 3.85 Å", "Ag1": "2 In at 2.77 Å, 1 Ag at 2.82 Å and 6 Ca (4 at 3.29 and 2 at 3.34 Å)", "Ag2": "6 In (4 at 2.83 and 2 at 2.90 Å) and 3 Ca (2 at 3.30 and 1 at 3.33 Å)", "In": "4 Ag (1 at 2.77, 2 at 2.83 and 1 at 2.90 Å), 1 In at 3.05 Å and 5 Ca (2 at 3.33, 1 at 3.47 and 2 at 3.78 Å) [2 more In at 3.43 Å]"}, "lowest_mixture_of_other_formulas": [{"formula": "CaIn2", "space_group": "P6_3/mmc", "share_of_atoms": 0.545, "formation_energy_eV_per_atom": -0.594, "structure_is_from": "the Materials Project"}, {"formula": "Ca2Ag7", "space_group": "Cmcm", "share_of_atoms": 0.409, "formation_energy_eV_per_atom": -0.218, "structure_is_from": "the Materials Project"}, {"formula": "Ag", "share_of_atoms": 0.045}], "energy_above_that_mixture_meV_per_atom": 41}, "notes_on_the_results": {"notes": ["No lower state came from starting with parallel or opposed spins."]}, "run_times": {"relaxation_and_ground_state": ["The learned potential PET-MAD, first guess at the structure, which DFT may not use (11 atoms): 10 s on 4 vCPUs (AMD EPYC).", "r²SCAN single point, 8 runs (11 atoms): from 11 s (135 k-points, light settings) to 36 s (135 k-points, spin-polarised, light settings) on 4 vCPUs (AMD EPYC), summing to 2.9 min.", "r²SCAN single point, 4 runs: from 11 s (11 atoms, 384 k-points) to 24 s (22 atoms, 64 k-points, spin-polarised, light settings) on 16 vCPUs (AMD EPYC), summing to 80 s.", "r²SCAN relaxation, 2 runs (11 atoms): 10 s (135 k-points, 5 steps) and 14 s (384 k-points, 3 steps) on 16 vCPUs (AMD EPYC).", "r²SCAN single point with band energies (11 atoms, 160 k-points, bands at 175 k-points): 18 s on 16 vCPUs (AMD EPYC).", "Together these used 45 vCPU-minutes."]}}